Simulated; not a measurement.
{"formula": "Sc2IrAg", "space_group": "Fm-3m", "property": "Mössbauer parameters", "of": {"nucleus": "193Ir"}, "method": {"name": "r²SCAN", "program": "dft", "known_error": "In our tests its isomer shifts missed 7 measured ones by 0.12 mm/s on average, of a range of 2.5, but none was in an alloy."}, "notes": ["The parameters are for atoms at rest. They are calculated with harder PAW data than usual. Velocities are for the γ ray of 73 keV.", "The isomer shift is against Ir metal, from the density at the nucleus by a straight line that is fitted to the measured shifts of 7 sites. So few sites make the known error itself unsure, and five of them are complex ions, which we calculated in salts of our own choice.", "The values leave out spin–orbit coupling."], "values": {"sites": {"Ir": {"isomer_shift_mm_per_s": 1.94, "quadrupole_splitting_mm_per_s": 0}}}, "structure": {"cell": {"a": 6.598}, "sites": [["Sc", "8c", 0.25, 0.25, 0.25], ["Ir", "4a", 0, 0, 0], ["Ag", "4b", 0.5, 0.5, 0.5]], "relaxed_in": "r²SCAN", "starting_structure": "a calculated one from the Materials Project"}, "ground_state": {"method": "r²SCAN", "program": "dft", "energy_above_hull_meV_per_atom": 14, "magnetic_order": "none"}, "notes_on_the_results": {"notes": ["By Löwdin's projections, Ir's d orbitals hold 8.18 electrons. These counts move charge from anions to cations, so they compare only between sites with like neighbours, and to about 0.03 electron."]}, "run_times": {"this_property": ["r²SCAN single point with electric field gradients, 2 runs (4 atoms, 800 eV cutoff): 24 s (5,488 k-points) and 59 s (24×24×24 k-mesh) on 4 vCPUs (AMD EPYC).", "r²SCAN single point (4 atoms, 14×14×14 k-mesh): 10 s on 4 vCPUs (AMD EPYC).", "Together these used 6.2 vCPU-minutes."]}}